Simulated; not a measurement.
{"formula": "Cu2SiSe3", "space_group": "Cmc2_1", "property": "surface energy and band edges", "of": {"face": "(1 0 0)", "termination": "CuSe, with SiSe at 1.89 Å beneath it as cut"}, "method": {"name": "r²SCAN on a slab, with HSE06 for the band edges that are marked so", "program": "dft", "known_error": "In our tests on ten faces, ionisation energies were on average 0.4 eV off in HSE06 and 0.8 in r²SCAN, and up to 1.1 and 1.7 too low (MgO), and seven faces' affinities 0.3 and 0.4 eV off on average, and up to 0.9 and 1.2; the surface energy is untested."}, "notes": ["The cut breaks 9.3 Cu–Se (2.42 Å) bonds per nm², for the two new faces together.", "The slab is bare and stoichiometric. A learned potential (PET-OMat) chose its cut and starting positions, from which r²SCAN relaxed it, with its middle held. A reconstruction may have been missed.", "The remaining notes are on the crystal's structure and ground state.", "r²SCAN puts Cu's and Ag's filled d levels too high, so such a compound's gap is typically 0.6 to 1.1 eV too narrow, and can close."], "structure": {"cell": {"a": 11.557, "b": 6.717, "c": 6.399}, "sites": [["Cu", "8b", 0.1627, 0.1639, 0], ["Si", "4a", 0, 0.3303, 0.4717], ["Se", "4a", 0, 0.3391, 0.8485], ["Se", "8b", 0.1639, 0.1739, 0.3731]], "relaxed_in": "r²SCAN", "starting_structure": "a calculated one from the Open Quantum Materials Database", "slab": {"atoms": 36, "thickness_A": 17.3, "surface_cell": {"a": 6.4, "b": 6.72, "gamma": 90.0}}}, "values": {"surface_energy_J_per_m2": 0.22, "ionisation_energy_eV": 4.79, "electron_affinity_eV": 3.88, "ionisation_energy_hse06_eV": 5.36, "electron_affinity_hse06_eV": 3.66, "gap_at_face_eV": 0.91, "tensile_surface_stress_averaged_over_directions_N_per_m": -0.1, "outer_atoms_move_out_from_slab_middle_A": {"Cu": -0.64, "Se": 0.07}}, "ground_state": {"method": "r²SCAN", "program": "dft", "energy_above_hull_meV_per_atom": 24, "magnetic_order": "none"}, "run_times": {"this_property": ["The learned potential PET-OMat, first guess at the structure, which DFT may not use (12 atoms): 14 s on 4 vCPUs (AMD EPYC).", "The learned potential PET-OMat, screening and relaxations of candidate slabs, 3 runs (at most 128 atoms): from 37 s (1 face) to 5.9 min (12 faces) on 16 vCPUs (AMD EPYC), summing to 7.2 min.", "r²SCAN relaxation in a fixed cell, 6 runs (cell with vacuum): from 16 s (24 atoms, 16 k-points, 6 steps) to 2.0 min (72 atoms, 8 k-points, 6 steps) on 16 vCPUs, summing to 6.0 min.", "r²SCAN single point, 7 runs: from 13 s (24 atoms, 9 k-points, cell with vacuum) to 31 s (48 atoms, 6 k-points, cell with vacuum) on 4 vCPUs (AMD EPYC), summing to 2.6 min.", "r²SCAN single point, 5 runs (cell with vacuum): from 24 s (24 atoms, 25 k-points) to 71 s (72 atoms, 15 k-points) on 16 vCPUs (Intel Xeon), summing to 4.2 min.", "r²SCAN single point with band energies, 3 runs (cell with vacuum): from 62 s to 1.9 min (both of those: 36 atoms, 25 k-points, bands at 16 k-points) on 16 vCPUs, summing to 4.3 min.", "r²SCAN single point with band energies, 2 runs (12 atoms, bands at 1 k-point): 8 s (64 k-points) and 11 s (105 k-points) on 4 vCPUs (AMD EPYC).", "HSE06 single point with band energies (12 atoms, 64 k-points, bands at 3 k-points): 53 s on 16 vCPUs (AMD EPYC).", "HSE06 single point, 3 runs (cell with vacuum): from 63 s (24 atoms, 9 k-points) to 4.8 min (48 atoms, 6 k-points) on 16 vCPUs (Intel Xeon), summing to 7.4 min.", "Together these used 8.2 vCPU-hours.", "These runs were for 3 cuts of its faces together."]}}